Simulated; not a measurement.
{"formula": "V3Ga2Al", "space_group": "Cmmm", "property": "orbital make-up of the electronic states", "method": {"name": "r²SCAN, with Löwdin's projections of the states", "program": "our DFT code", "known_error": "In our tests on 61 crystals, our DFT code and VASP agreed within 0.05 eV on a centre and 1 point on a share nine times in ten, but another choice of orbitals often changes a share by 10 to 60% of itself, and typically moves a centre by 0.1 eV, or by 0.3 for an early metal's d and 0.7 for a metal's p."}, "notes": ["Our DFT code projects the states on free atoms' orbitals, made orthogonal by Löwdin's method, and our own script averages over energy, so counts and shares are approximate.", "A shell's centre is the mean energy of the middle 80% of its filled states, over all its element's atoms, and its marks are the means around their 10% and 90% points. Its count includes its share of the bonds, so a formally empty shell has one too.", "Energies are from the Fermi level, and states are counted down to −17 eV. A shell may have gaps between its marks, so its centre is a mean and needn't be a level. Weight in a distant band can pull a mark far out, and the centre too.", "Densities of states are of both spins, and are converged to about 5%, except beside narrow peaks and in dips. Those at the Fermi level are averaged over about 0.1 eV, so beside a steep edge they take in its tail.", "The rest of the states lies in shells that aren't named, such as most elements' outer s, or in no orbital, as between the atoms. Most metals' empty p shells aren't projected on, so their neighbours' counts and shares take in part of that weight.", "The remaining notes are on the crystal's structure and ground state.", "r²SCAN can give a metal moments that are too large, or that the real one lacks, and can choose the wrong order.", "r²SCAN's large moments on V made several metals' volumes over 5% too large in our tests."], "values": {"filled_shells": {"V 3d": {"electrons_per_atom": 3.9, "centre_eV": -2.04, "lower_mark_eV": -4.3, "upper_mark_eV": -0.6}, "Ga 4s": {"electrons_per_atom": 1.1, "centre_eV": -7.6, "lower_mark_eV": -10.2, "upper_mark_eV": -3.9}, "Ga 4p": {"electrons_per_atom": 2.5, "centre_eV": -3.87, "lower_mark_eV": -8.0, "upper_mark_eV": -1.4}, "Al 3p": {"electrons_per_atom": 2.3, "centre_eV": -4.0, "lower_mark_eV": -8.5, "upper_mark_eV": -1.4}}, "states_at_the_fermi_level_per_eV_per_atom": 0.51, "mean_states_per_eV_per_atom_in_ranges_from_the_fermi_level": {"−1.5 to 0 eV": 0.5, "−0.3 to 0 eV": 0.43, "0 to 0.3 eV": 0.64, "0 to 1.5 eV": 0.98}, "shares_at_the_fermi_level_percent": {"V 3d": 78, "Ga 4p": 11, "Al 3p": 5, "Ga 4s": 1, "the rest": 6}, "states_at_the_fermi_level_per_eV_per_atom_of_its_element": {"V 3d": 0.8, "Ga 4s": 0.012, "Ga 4p": 0.16, "Al 3p": 0.14}}, "structure": {"cell": {"a": 3.843, "b": 11.618, "c": 3.885}, "sites": [["V", "2a", 0, 0, 0], ["V", "4i", 0, 0.3324, 0], ["Ga", "4j", 0, 0.1656, 0.5], ["Al", "2c", 0.5, 0, 0.5]], "relaxed_in": "r²SCAN", "starting_structure": "a calculated one from the Alexandria database"}, "ground_state": {"method": "r²SCAN", "program": "our DFT code", "energy_above_hull_meV_per_atom": 9, "magnetic_order": "antiferromagnetic"}, "notes_on_the_results": {"notes": ["Within 1.5 eV of the Fermi level the density of states, per eV and atom and averaged over about 0.1 eV, is highest (1.46) at +1.05 eV. Within 1.5 eV of the Fermi level it is lowest (0.34) at −0.95 eV."]}, "run_times": {"this_property": ["Our DFT code, r²SCAN single point with density of states (12 atoms, 10×10×10 k-mesh, 18×18×18 k-mesh for the density of states, spin-polarised): 89 s on 16 vCPUs (AMD EPYC)."]}}